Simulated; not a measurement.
{"film": "amorphous In–Ga oxide (In:Ga = 1:2)", "defect": "an oxygen vacancy", "method": "Plane-wave PAW DFT in VASP 6.6.1, with the potentials In_d, Ga_d_GW, Zn, O and H, at 450 eV, in a periodic amorphous cell of about 72 metal atoms, made self-consistent at the one k-point (¼, ¼, ¼). Each run begins with a rough one in PBEsol, which in a charged cell gives a BRMIX warning, as it starts from neutral atoms. Every run is a single point at a structure that r²SCAN relaxed in our DFT code, in a cell that a learned potential had quenched. A defect's structure is a minimum from a search about one site. It needn't be the lowest there, nor its charge the stable one. The cell has one defect for about 100 O, and a uniform background cancels any charge. Its O are matched to the perfect film's by the least movement, which also names any vacant site, and a distance from the defect is from the nearest of that site and its H. r²SCAN and LAK are meta-GGAs, and HSE06 is a screened hybrid. A shift is a core electron's binding energy, as XPS sees it, less its element's mean in the perfect cell. An initial-state shift has no hole, and is that of the depth of r²SCAN's 1s level, for the metals too. A shift with the hole comes from the cost in total energy of taking an electron from one atom's O 1s, In 3d, Ga 2p or Zn 2p shell and out of the cell, while the valence electrons relax, without spin, and the atoms and the other core electrons are held. That cost less the 1s level's depth is set against its mean over eight O, or two atoms of that metal, drawn at random from the perfect cell, and the difference is added to the initial-state shift. A defect's cell is aligned with the perfect one on the levels of the half of the atoms that lie furthest from the defect. The atoms described are any hydroxyl's O, the nearest metal to any H on metal and, where electrons are trapped, the nearby metal or pair of metals whose spheres gain most s electrons in r²SCAN. Beside an H, those must also match the metals that hold the electrons in our DFT code. If that leaves no O or no metal, the most changed one is added, which is that within 4 Å whose 1s level the defect moves most, up or down. In, Ga and Zn count as bonded to O within 2.65, 2.35 and 2.5 Å, and to H within 2.45, 2.2 and 2.25, and H to O within 1.3.", "film's_making": "The film is modelled by 8 cubic, periodic and stoichiometric cells of 180 atoms, with no surface and no hydrogen of their own. A learned potential cooled each from a melt, at 10 K/ps from 1,900 to 700 K, at no pressure. r²SCAN relaxed the cells to zero pressure, though a cube keeps a shear stress of about 1 GPa, and aged them: it put a vacancy (neutral, and +2) or a proton at each O, or a hydride beside each metal atom, relaxed, undid that and relaxed again, and kept any form that was over 0.04 eV lower with no O–O or metal–metal bond. A wider search can still find lower ones. A sputtered or ALD film isn't made so, and its structure may differ.", "known_errors": "An initial-state shift can have the wrong sign beside a defect: in our first 450 or so defects, r²SCAN's hole added 0.4 to 1.0 eV at a hydroxyl, and took 0.3 to 1.0 eV from a metal with trapped electrons, 0.2 ± 0.1 from a hydride's metal and 0.1 ± 0.2 from an O beside a vacancy. Beside a charged defect that was alone, with no free carriers, the shifts would be roughly 0.2 eV higher for each positive charge and lower for each negative one, which can be 100% of them, and that isn't added. The few drawn atoms leave the zero of the shifts with a hole unsure by about 0.04 eV, or 8% of a shift of 0.5 eV. In five defects' cells, a cutoff of 600 eV or four k-points moved r²SCAN's shifts by at most 0.01 eV, or 2% of their mean size. Between gases, such shifts were within about 5% of those of PySCF with all electrons, though each metal had only two or three gases. No larger cell was tried, and no second code has repeated a film.", "lab_check": "Against hydroxyls' measured O 1s shifts in eight crystalline hydroxides and oxyhydroxides, r²SCAN's were 14% (0.16 eV) off on average, mostly too small, which passes our bar of 25%. LAK's and HSE06's were 12% off. In amorphous InGaZnO₄, ZnGa₂O₄ and ZnAl₂O₄, seven separations of O 1s from a metal's line, less the same in that metal's own oxide, were 92% (0.23 eV) off in r²SCAN, which misses that bar, though the sources themselves scatter by 0.1 to 0.3 eV. The shifts of metal–metal bonds in GaSe and InSe had the right sign and were 33% too small, but are too few for a test. No shift at a vacancy or a hydride was checked.", "series": "XPS shifts: oxygen vacancies in amorphous In–Ga oxide (In:Ga = 1:2)", "cell": {"name": "cell 5, site 87", "atoms_with_no_defect": "In24 Ga48 O108", "side_Å": 13.04, "film's_density_g/cm³": 5.82}, "charge": "0", "metals_about_the_vacant_site_in_the_perfect_film": "In2Ga2", "atoms_within_4_Å_of_the_defect_or_described_below,_by_their_numbers_in_this_cell,_xyz_in_Å": "the vacant site: 0.00 0.00 0.00; Ga 69: -1.14 0.79 0.57; In 12: -0.42 -1.20 -1.30; In 13: 1.56 -1.02 1.17; O 97: 0.39 0.44 -2.40; Ga 34: 1.85 1.12 -1.35; O 101: 2.52 0.71 0.29; O 132: -0.31 1.76 1.95; O 93: 1.88 -1.84 -0.76; O 178: -2.94 0.12 0.72; O 177: -1.99 2.28 -0.21; O 153: 0.23 -2.66 1.90; O 112: 1.00 -0.35 3.16; O 164: -2.45 -1.91 -1.23; O 144: 1.35 2.86 -1.62; Ga 28: -0.38 0.87 3.60; O 79: -1.83 -0.36 3.24; O 175: 0.11 -2.70 -2.62; Ga 60: -3.42 -1.60 0.29; Ga 55: -3.65 1.44 -0.46", "atoms": [{"line": "O 1s of atom 101", "is": "the most changed O within 4 Å", "neighbours_(and_how_many_O_each_metal_has)": "Ga at 1.83 Å (4 O), Ga at 1.86 Å (4 O), In at 2.17 Å (5 O)", "from_the_defect_Å": 2.64, "in_the_perfect_film": "Ga at 1.83 Å (4 O), Ga at 1.87 Å (5 O), In at 2.16 Å (6 O)", "moved_from_there_Å": 0.14, "initial-state_shift_in_r²SCAN_eV": 0.75, "of_which_the_change_from_the_perfect_film_eV": 0.57, "shift_with_the_hole_eV": {"r²SCAN": 0.84, "LAK": 0.84, "HSE06": 0.85}}, {"line": "Ga 2p of atom 69", "is": "a metal with a share of the trapped electrons", "neighbours": "O at 1.88, 1.88 and 1.93 Å; nearest metal Ga at 2.78 Å", "from_the_defect_Å": 1.5, "in_the_perfect_film": "O at 1.83, 1.85, 1.85 and 1.87 Å; nearest metal Ga at 2.74 Å", "moved_from_there_Å": 0.38, "s_electrons_gained_in_r²SCAN": 0.09, "initial-state_shift_in_r²SCAN_eV": 0.4, "of_which_the_change_from_the_perfect_film_eV": 0.14, "shift_with_the_hole_eV": {"r²SCAN": -0.16, "LAK": -0.17, "HSE06": -0.14}}, {"line": "In 3d of atom 12", "is": "a metal with a share of the trapped electrons", "neighbours": "O at 2.06, 2.13, 2.15 and 2.45 Å; nearest metal Ga at 2.82 Å", "from_the_defect_Å": 1.82, "in_the_perfect_film": "O at 2.01, 2.08, 2.09, 2.12 and 2.56 Å; nearest metal Ga at 3.06 Å", "moved_from_there_Å": 0.34, "s_electrons_gained_in_r²SCAN": 0.06, "initial-state_shift_in_r²SCAN_eV": 0.44, "of_which_the_change_from_the_perfect_film_eV": 0.17, "shift_with_the_hole_eV": {"r²SCAN": -0.04, "LAK": -0.04, "HSE06": -0.05}}], "other_atoms_within_4_Å": {"columns": "the atom (and its neighbours), its distance from the defect in Å, its initial-state shift in r²SCAN, and the change in that from the perfect film, in eV", "rows": ["In 13 (5 O, was 6 O) 2.20 0.23 0.50", "O 97 (InGa2) 2.47 0.16 0.20", "Ga 34 (4 O, was 5 O) 2.55 0.35 0.17", "O 132 (Ga3) 2.64 0.30 -0.02", "O 93 (In3Ga) 2.74 -0.04 0.28", "O 178 (Ga3) 3.03 0.03 -0.19", "O 177 (Ga3) 3.04 -0.25 -0.15", "O 153 (In4) 3.28 0.00 0.07", "O 112 (In3Ga) 3.33 -0.06 0.13", "O 164 (In2Ga) 3.34 0.09 -0.26", "O 144 (Ga3) 3.55 0.09 0.08", "Ga 28 (5 O) 3.72 -0.07 -0.01", "O 79 (InGa2) 3.73 0.06 -0.18", "O 175 (In2Ga) 3.76 -0.41 -0.09", "Ga 60 (4 O) 3.79 0.24 -0.17", "Ga 55 (4 O) 3.95 0.13 -0.05"]}, "initial-state_shifts_in_r²SCAN_of_the_cell's_107_O": {"mean_change_from_the_perfect_film_of_the_12_within_4_Å_eV": 0.04, "greatest_eV": {"here": 0.77, "at_the_same_sites_in_the_perfect_film": 0.82}, "number_over_+0.8_eV": {"here": 0, "at_the_same_sites_in_the_perfect_film": 2}}, "mean_seconds_for_one_hole_on_16_vCPUs,_with_the_last_two_starting_from_r²SCAN's_orbitals": {"the start in PBEsol": 351, "r²SCAN": 596, "LAK": 782, "HSE06": 3587}, "run_times": ["r²SCAN ground state, with core levels and field gradients, in VASP, 2 runs (179 to 180 atoms): 529 to 662 s each on 16 vCPUs (Intel Xeon).", "single points with a core hole in r²SCAN, then LAK, then HSE06, in VASP, 3 runs (179 atoms): 4,934 to 5,914 s each on 16 vCPUs (AMD EPYC).", "LAK ground state, with core levels and field gradients, in VASP (179 atoms): 647 s on 16 vCPUs (Intel Xeon).", "HSE06 ground state, with core levels and field gradients, in VASP (179 atoms): 3,606 s on 16 vCPUs (AMD EPYC)."]}